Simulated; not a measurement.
{"formula": "Li2MgSiO4", "space_group": "P2_1/c", "property": "Seebeck coefficient against doping and temperature", "of": {"carriers": "electrons"}, "method": {"name": "Boltzmann equation at a constant relaxation time, on r²SCAN's bands with spin–orbit coupling", "program": "The DFT code and BoltzTraP2 26.3.1", "known_error": "In our only tests with gaps over 1 eV in r²SCAN, on three oxides and TiCoSb, whose gaps reach 2.2 eV, it fell short of all 14 measured coefficients, typically by a third. Our checks add no k-points between the lines that a note describes, so a value can occasionally be off by several times what they show, above all where many bands cross near an edge, as in a supercell."}, "notes": ["Each mass is that of one parabolic band with as many electrons and the same conductivity or Seebeck coefficient.", "The values without an axis are for grains of all orientations side by side. In so low a symmetry the axes are the conductivity's principal ones, which are found anew at each doping and temperature.", "While one sign of carrier conducts, the coefficient depends on how the relaxation time changes with energy, and not on its length. The second set of values has scattering in proportion to the density of states, which in doped crystals missed measurements by more, nearly always falling short, and sometimes had the wrong sign.", "The highest power factor is sought among the dopings of 10¹⁷ to 10²¹ per cm³ that give the coefficient the carriers' own sign, and leave the Fermi level within 0.5 eV of the gap.", "Doping only moves the Fermi level in the static crystal's bands, which is crude at 10²¹ per cm³. Phonon drag and polarons are left out, and whether the crystal can be so doped or so heated isn't calculated.", "The remaining notes are on the crystal's structure and ground state.", "The gap in r²SCAN is typically 20 to 30% too narrow, by our tests."], "structure": {"cell": {"a": 4.982, "b": 10.675, "c": 7.974, "beta": 128.15}, "sites": [["Li", "4e", 0.0343, 0.0742, 0.2373], ["Li", "4e", 0.1884, 0.1621, 0.9969], ["Mg", "4e", 0.3089, 0.6652, 0.0005], ["Si", "4e", 0.4357, 0.0866, 0.749], ["O", "4e", 0.1054, 0.0902, 0.7473], ["O", "4e", 0.2455, 0.6605, 0.5391], ["O", "4e", 0.329, 0.1593, 0.5336], ["O", "4e", 0.4566, 0.0579, 0.2489]], "relaxed_in": "r²SCAN", "starting_structure": "a measured one from the Crystallography Open Database"}, "values": {"net_doping_per_cm3": [1e+18, 1e+19, 1e+20, 1e+21], "seebeck_coefficient_microvolt_per_K": {"300 K": [-407, -216, -70, null], "600 K": [-498, -302, -127, null], "900 K": [-551, -354, -170, null]}, "seebeck_coefficient_with_scattering_by_density_of_states_microvolt_per_K": {"300 K": [-363, -175, -46, null], "600 K": [-450, -256, -90, null], "900 K": [-502, -306, -127, null]}, "seebeck_coefficient_by_axis_microvolt_per_K": {"best conducting": {"300 K": [null, null, -70, null], "600 K": [-498, -302, -127, null], "900 K": [-551, -354, -170, null]}, "second": {"300 K": [-407, -216, -70, null], "600 K": [-498, -302, -127, null], "900 K": [-551, -354, -170, null]}, "third": {"300 K": [-407, -216, -70, null], "600 K": [-497, -301, -126, null], "900 K": [-550, -354, -169, null]}}, "conductivity_over_relaxation_time_1e18_per_ohm_m_s": {"300 K": [0.054, 0.54, 5.2, null], "600 K": [0.053, 0.53, 5.1, null], "900 K": [0.052, 0.51, 5.0, null]}, "conductivity_over_relaxation_time_by_axis_1e18_per_ohm_m_s": {"best conducting": {"300 K": [null, null, 5.4, null], "600 K": [0.055, 0.54, 5.3, null], "900 K": [0.053, 0.53, 5.2, null]}, "second": {"300 K": [0.054, 0.54, 5.2, null], "600 K": [0.052, 0.52, 5.1, null], "900 K": [0.051, 0.51, 5.0, null]}, "third": {"300 K": [0.053, 0.53, 5.1, null], "600 K": [0.052, 0.51, 5.0, null], "900 K": [0.05, 0.5, 4.9, null]}}, "fermi_level_above_the_conduction_band_bottom_eV": {"300 K": [-0.06, 0.01, 0.15, null], "600 K": [-0.17, -0.04, 0.13, null], "900 K": [-0.3, -0.12, 0.11, null]}, "conductivity_mass_in_electron_masses": {"300 K": [0.52, 0.52, 0.54, null], "600 K": [0.53, 0.53, 0.55, null], "900 K": [0.55, 0.55, 0.56, null]}, "seebeck_mass_in_electron_masses": {"300 K": [0.51, 0.51, 0.52, null], "600 K": [0.52, 0.52, 0.52, null], "900 K": [0.52, 0.52, 0.53, null]}, "highest_power_factor_over_relaxation_time_1e10_W_per_m_K2_s": {"300 K": 3.0, "600 K": 8.3, "900 K": 15}, "doping_at_that_power_factor_per_cm3": {"300 K": 3e+19, "600 K": 9e+19, "900 K": 2e+20}, "seebeck_coefficient_at_that_power_factor_microvolt_per_K": {"300 K": -130, "600 K": -132, "900 K": -135}, "gap_of_these_bands_eV": 5.58}, "ground_state": {"method": "r²SCAN", "program": "dft", "energy_above_hull_meV_per_atom": 0, "magnetic_order": "none"}, "notes_on_the_results": {"notes": ["The bands have a gap of 5.58 eV, against a gap of 5.58 eV without spin–orbit coupling.", "Within 0.3 eV of their bottom, the conduction bands have minima at Γ (one valley).", "The sums count the calculated bands' states within 1.2 eV of the band edges, with BoltzTraP2's limit on the Fermi function's argument (fd._FD_XMAX) set to 60. For the second set, our script finds the mean squared velocity at each energy in bins of 0.005 meV, on up to eight randomly shifted k-meshes.", "BoltzTraP2 interpolated the bands from 417 k-points that symmetry leaves distinct, and misses further points near the edges by about 1 meV. The crystal's lattice planes lie up to 10.7 Å apart, so each k-point near a band edge was put on a line of 12 across the zone, at right angles to those planes. As a check, the sums were repeated with lines of half as many, and with a Fourier series that is smoother from one line to the next, each time with other random shifts. That changes the given tables of Seebeck coefficients and conductivities by 5% or less, with a coefficient's size taken as at least 86 μV/K and at most 500. Any that it changes by over 5%, or doesn't give, is null, as is an axis's coefficient wherever its conductivity is. So is any mass or power factor that rests on one, or itself changes by over 10%, or whose best doping isn't settled.", "A Seebeck coefficient is also null where the Fermi level would lie over 0.5 eV beyond the gap, which wasn't calculated."]}, "run_times": {"this_property": ["r²SCAN+SOC single point with band energies, 3 runs (32 atoms, 36 k-points): from 20 s (bands at 47 k-points) to 37 s (bands at 106 k-points) on 16 vCPUs, summing to 89 s.", "r²SCAN+SOC single point with band energies, 2 runs (32 atoms, 36 k-points, bands at 130 k-points): 69 to 89 s each on 16 vCPUs (Intel Xeon).", "BoltzTraP2, band interpolation and Boltzmann transport, 3 runs (32 atoms, 20 bands): from 26 s (417 irreducible k-points) to 28 s (277 irreducible k-points) on 4 vCPUs (AMD EPYC), summing to 81 s.", "BoltzTraP2, band interpolation and search for valleys (32 atoms, 20 bands, 163 irreducible k-points): 3 s on 4 vCPUs (AMD EPYC).", "Together these used 71 vCPU-minutes."]}}